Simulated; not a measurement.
{"material": "amorphous Zr₀.₆Al₀.₄O₁.₃₁N₀.₃₃ on GaN", "family": "amorphous insulators on GaN and silicon carbide", "design": {"channel": "GaN", "host": "Zr", "guest": "Al", "share": 0.4, "nitrogen": 0.2}, "what": "one periodic stack of amorphous Zr₀.₆Al₀.₄O₁.₃₁N₀.₃₃ and GaN(0001), with two interfaces", "formula": "Al18Ga120Zr27H18N136O66", "method": "Quenched from the melt with the learned potential PET-MAD, and partly relaxed in r²SCAN with the channel's inner planes held. The barriers use this stack's line-up, HSE06 edges for the channel, and dielectric-dependent PBE0 edges for the vibrating glass. The channel is two mirrored halves, whose backs are capped with hydrogen and face each other across a gap.", "check_against_measurements": {"summary": "Barriers for holes were compared with 18 photoemission values from three groups, mostly of simple oxides on GaN. A change of insulator within one group's values was 0.63 eV off, against 1.03 eV for predicting no change, but among the metal oxides alone it was hardly better than predicting no change. Barriers for electrons failed the same check (1.6 eV off, no better than no change), and oxynitrides, the interface's own dipole and the other properties are unchecked.", "properties": {"barrier for holes": {"bar": "missed, with an error in a change of 0.63 eV, where 0.5 was allowed and predicting no change gives 1.03", "least_change_taken_as_resolved": "0.65 eV"}}, "failed": {"barrier for electrons": "an error in a change of 1.63 eV, against a bar of 0.50 and 1.60 for predicting no change"}}, "known_limit": "Against 12 measured cases on GaN and SiC, ten of this method's conduction edges were within about 0.8 eV, as often high as low. MgO's was about 3 eV too low, and that of an oxide of Al and Ti 1.5 eV too high. So a change in the barrier for electrons between insulators was no better than predicting none.", "caveats": ["By our own rule, a cell is partly crystallised if its cations' strongest Bragg peak is over half a perfect crystal's. Glassy ones have 0.15 to 0.4 of it, and some lie between.", "The hybrid's gaps of these glasses can miss those of real films by about 2 eV either way. Silica's is 9.9 eV against a measured 8.9 (Afanas'ev and Stesmans, 2000), and MgO's barriers on GaN are 2.3 eV for holes and 0.1 for electrons, against a measured 1.2 and 2.8 (Supardan and colleagues, 2019)."], "against_photoemission": "This very pair wasn't compared. In the check's ZrO₂ on GaN, the insulator's conduction edge over the channel's valence edge is 0.32 eV below one group's measured value, and the barrier for holes is 0.75 eV above one group's measured value. Nitrogen moves the valence edge, and this design may miss by another amount.", "quench_ps": 13.8, "partly_crystallised": false, "strongest_bragg_peak_of_the_cations": 0.261, "barriers_ev": {"electrons": 1.493, "holes": 0.227}, "r2scan_gap_at_one_k_point_ev": 1.928, "largest_force_left_ev_angstrom": 0.082, "structure_from_learned_potential": {"lattice_angstrom": [[9.567, 5.524, 0.0], [-9.567, 5.524, 0.0], [0.0, 0.0, 46.42]], "sites_fractional": [["Ga", 0.9864, 0.4857, 0.6034], ["Ga", 0.1582, 0.828, 0.5987], ["Ga", 0.0003, 0.9959, 0.6076], ["Ga", 0.1563, 0.3231, 0.6046], ["Ga", 0.3256, 0.6579, 0.6037], ["Ga", 0.3287, 0.1689, 0.6041], ["Ga", 0.4941, 0.4956, 0.604], ["Ga", 0.6632, 0.8316, 0.6089], ["Ga", 0.4973, 0.9956, 0.597], ["Ga", 0.6601, 0.3316, 0.6039], ["Ga", 0.8315, 0.6613, 0.6066], ["Ga", 0.8274, 0.1615, 0.6044], ["N", 0.1572, 0.6593, 0.5914], ["N", 0.3284, 0.997, 0.5919], ["N", 0.1611, 0.1604, 0.59], ["N", 0.3251, 0.4907, 0.5903], ["N", 0.4947, 0.8275, 0.5903], ["N", 0.495, 0.3309, 0.5894], ["N", 0.665, 0.6657, 0.5929], ["N", 0.8309, 0.9935, 0.5924], ["N", 0.6612, 0.1651, 0.59], ["N", 0.8263, 0.497, 0.5898], ["N", 0.993, 0.8275, 0.5902], ["N", 0.9941, 0.3252, 0.5893], ["Ga", 0.1654, 0.6642, 0.548], ["Ga", 0.3325, 0.0012, 0.5472], ["Ga", 0.165, 0.1659, 0.5486], ["Ga", 0.332, 0.4973, 0.5485], ["Ga", 0.5006, 0.8307, 0.5479], ["Ga", 0.4998, 0.3338, 0.5481], ["Ga", 0.667, 0.667, 0.5498], ["Ga", 0.8333, 0.9985, 0.5499], ["Ga", 0.6686, 0.169, 0.5475], ["Ga", 0.8324, 0.5006, 0.5484], ["Ga", 0.9968, 0.8329, 0.5481], ["Ga", 0.9999, 0.332, 0.548], ["N", 0.0, 0.5, 0.5347], ["N", 0.1667, 0.8333, 0.5347], ["N", 0.0, 0.0, 0.5347], ["N", 0.1667, 0.3333, 0.5347], ["N", 0.3333, 0.6667, 0.5347], ["N", 0.3333, 0.1667, 0.5347], ["N", 0.5, 0.5, 0.5347], ["N", 0.6667, 0.8333, 0.5347], ["N", 0.5, 0.0, 0.5347], ["N", 0.6667, 0.3333, 0.5347], ["N", 0.8333, 0.6667, 0.5347], ["N", 0.8333, 0.1667, 0.5347], ["Ga", 0.0, 0.5, 0.4925], ["Ga", 0.1667, 0.8333, 0.4925], ["Ga", 0.0, 0.0, 0.4925], ["Ga", 0.1667, 0.3333, 0.4925], ["Ga", 0.3333, 0.6667, 0.4925], ["Ga", 0.3333, 0.1667, 0.4925], ["Ga", 0.5, 0.5, 0.4925], ["Ga", 0.6667, 0.8333, 0.4925], ["Ga", 0.5, 0.0, 0.4925], ["Ga", 0.6667, 0.3333, 0.4925], ["Ga", 0.8333, 0.6667, 0.4925], ["Ga", 0.8333, 0.1667, 0.4925], ["N", 0.1667, 0.6667, 0.4787], ["N", 0.3333, 1.0, 0.4787], ["N", 0.1667, 0.1667, 0.4787], ["N", 0.3333, 0.5, 0.4787], ["N", 0.5, 0.8333, 0.4787], ["N", 0.5, 0.3333, 0.4787], ["N", 0.6667, 0.6667, 0.4787], ["N", 0.8333, 1.0, 0.4787], ["N", 0.6667, 0.1667, 0.4787], ["N", 0.8333, 0.5, 0.4787], ["N", 0.0, 0.8333, 0.4787], ["N", 1.0, 0.3333, 0.4787], ["Ga", 0.1667, 0.6667, 0.4366], ["Ga", 0.3333, 1.0, 0.4366], ["Ga", 0.1667, 0.1667, 0.4366], ["Ga", 0.3333, 0.5, 0.4366], ["Ga", 0.5, 0.8333, 0.4366], ["Ga", 0.5, 0.3333, 0.4366], ["Ga", 0.6667, 0.6667, 0.4366], ["Ga", 0.8333, 1.0, 0.4366], ["Ga", 0.6667, 0.1667, 0.4366], ["Ga", 0.8333, 0.5, 0.4366], ["Ga", 0.0, 0.8333, 0.4366], ["Ga", 1.0, 0.3333, 0.4366], ["N", 0.0, 0.5, 0.4228], ["N", 0.1667, 0.8333, 0.4228], ["N", 0.0, 0.0, 0.4228], ["N", 0.1667, 0.3333, 0.4228], ["N", 0.3333, 0.6667, 0.4228], ["N", 0.3333, 0.1667, 0.4228], ["N", 0.5, 0.5, 0.4228], ["N", 0.6667, 0.8333, 0.4228], ["N", 0.5, 0.0, 0.4228], ["N", 0.6667, 0.3333, 0.4228], ["N", 0.8333, 0.6667, 0.4228], ["N", 0.8333, 0.1667, 0.4228], ["Ga", 0.0, 0.5, 0.3806], ["Ga", 0.1667, 0.8333, 0.3806], ["Ga", 0.0, 0.0, 0.3806], ["Ga", 0.1667, 0.3333, 0.3806], ["Ga", 0.3333, 0.6667, 0.3806], ["Ga", 0.3333, 0.1667, 0.3806], ["Ga", 0.5, 0.5, 0.3806], ["Ga", 0.6667, 0.8333, 0.3806], ["Ga", 0.5, 0.0, 0.3806], ["Ga", 0.6667, 0.3333, 0.3806], ["Ga", 0.8333, 0.6667, 0.3806], ["Ga", 0.8333, 0.1667, 0.3806], ["N", 0.1667, 0.6667, 0.3668], ["N", 0.3333, 1.0, 0.3668], ["N", 0.1667, 0.1667, 0.3668], ["N", 0.3333, 0.5, 0.3668], ["N", 0.5, 0.8333, 0.3668], ["N", 0.5, 0.3333, 0.3668], ["N", 0.6667, 0.6667, 0.3668], ["N", 0.8333, 1.0, 0.3668], ["N", 0.6667, 0.1667, 0.3668], ["N", 0.8333, 0.5, 0.3668], ["N", 0.0, 0.8333, 0.3668], ["N", 1.0, 0.3333, 0.3668], ["H", 0.3333, 1.0, 0.3449], ["H", 0.1667, 0.1667, 0.3449], ["H", 0.3333, 0.5, 0.3449], ["H", 0.5, 0.8333, 0.3449], ["H", 0.6667, 0.6667, 0.3449], ["H", 0.6667, 0.1667, 0.3449], ["H", 0.8333, 0.5, 0.3449], ["H", 0.0, 0.8333, 0.3449], ["H", 1.0, 0.3333, 0.3449], ["Ga", 0.0071, 0.5088, 0.0024], ["Ga", 0.1747, 0.84, 0.0017], ["Ga", 0.004, 0.0036, 0.9964], ["Ga", 0.1775, 0.3412, 0.0008], ["Ga", 0.3413, 0.6739, 0.0009], ["Ga", 0.3395, 0.1742, 0.9989], ["Ga", 0.508, 0.5029, 0.0011], ["Ga", 0.6725, 0.8456, 0.9983], ["Ga", 0.5119, 0.0147, 0.9995], ["Ga", 0.6676, 0.3396, 0.0007], ["Ga", 0.8386, 0.675, 0.9997], ["Ga", 0.8391, 0.1796, 0.0008], ["N", 0.1745, 0.6737, 0.0146], ["N", 0.3421, 0.008, 0.0137], ["N", 0.1689, 0.1697, 0.0129], ["N", 0.3425, 0.5075, 0.0143], ["N", 0.5072, 0.8438, 0.0131], ["N", 0.5027, 0.3367, 0.0153], ["N", 0.6719, 0.677, 0.0125], ["N", 0.8403, 0.0097, 0.0122], ["N", 0.6742, 0.1777, 0.0152], ["N", 0.8371, 0.5067, 0.0134], ["N", 0.0055, 0.8388, 0.0136], ["N", 0.0101, 0.3422, 0.0145], ["Ga", 0.168, 0.6679, 0.0565], ["Ga", 0.3352, 0.0018, 0.0557], ["Ga", 0.1666, 0.1662, 0.0552], ["Ga", 0.3344, 0.5007, 0.0562], ["Ga", 0.5017, 0.8353, 0.0555], ["Ga", 0.4998, 0.3331, 0.0565], ["Ga", 0.6674, 0.6684, 0.0554], ["Ga", 0.8349, 0.0012, 0.055], ["Ga", 0.6675, 0.1679, 0.0564], ["Ga", 0.8332, 0.5006, 0.0559], ["Ga", 0.0006, 0.8345, 0.0557], ["Ga", 0.0013, 0.334, 0.0563], ["N", 0.0, 0.5, 0.0697], ["N", 0.1667, 0.8333, 0.0697], ["N", 0.0, 0.0, 0.0697], ["N", 0.1667, 0.3333, 0.0697], ["N", 0.3333, 0.6667, 0.0697], ["N", 0.3333, 0.1667, 0.0697], ["N", 0.5, 0.5, 0.0697], ["N", 0.6667, 0.8333, 0.0697], ["N", 0.5, 0.0, 0.0697], ["N", 0.6667, 0.3333, 0.0697], ["N", 0.8333, 0.6667, 0.0697], ["N", 0.8333, 0.1667, 0.0697], ["Ga", 0.0, 0.5, 0.1119], ["Ga", 0.1667, 0.8333, 0.1119], ["Ga", 0.0, 0.0, 0.1119], ["Ga", 0.1667, 0.3333, 0.1119], ["Ga", 0.3333, 0.6667, 0.1119], ["Ga", 0.3333, 0.1667, 0.1119], ["Ga", 0.5, 0.5, 0.1119], ["Ga", 0.6667, 0.8333, 0.1119], ["Ga", 0.5, 0.0, 0.1119], ["Ga", 0.6667, 0.3333, 0.1119], ["Ga", 0.8333, 0.6667, 0.1119], ["Ga", 0.8333, 0.1667, 0.1119], ["N", 0.1667, 0.6667, 0.1257], ["N", 0.3333, 1.0, 0.1257], ["N", 0.1667, 0.1667, 0.1257], ["N", 0.3333, 0.5, 0.1257], ["N", 0.5, 0.8333, 0.1257], ["N", 0.5, 0.3333, 0.1257], ["N", 0.6667, 0.6667, 0.1257], ["N", 0.8333, 1.0, 0.1257], ["N", 0.6667, 0.1667, 0.1257], ["N", 0.8333, 0.5, 0.1257], ["N", 0.0, 0.8333, 0.1257], ["N", 1.0, 0.3333, 0.1257], ["Ga", 0.1667, 0.6667, 0.1678], ["Ga", 0.3333, 1.0, 0.1678], ["Ga", 0.1667, 0.1667, 0.1678], ["Ga", 0.3333, 0.5, 0.1678], ["Ga", 0.5, 0.8333, 0.1678], ["Ga", 0.5, 0.3333, 0.1678], ["Ga", 0.6667, 0.6667, 0.1678], ["Ga", 0.8333, 1.0, 0.1678], ["Ga", 0.6667, 0.1667, 0.1678], ["Ga", 0.8333, 0.5, 0.1678], ["Ga", 0.0, 0.8333, 0.1678], ["Ga", 1.0, 0.3333, 0.1678], ["N", 0.0, 0.5, 0.1816], ["N", 0.1667, 0.8333, 0.1816], ["N", 0.0, 0.0, 0.1816], ["N", 0.1667, 0.3333, 0.1816], ["N", 0.3333, 0.6667, 0.1816], ["N", 0.3333, 0.1667, 0.1816], ["N", 0.5, 0.5, 0.1816], ["N", 0.6667, 0.8333, 0.1816], ["N", 0.5, 0.0, 0.1816], ["N", 0.6667, 0.3333, 0.1816], ["N", 0.8333, 0.6667, 0.1816], ["N", 0.8333, 0.1667, 0.1816], ["Ga", 0.0, 0.5, 0.2238], ["Ga", 0.1667, 0.8333, 0.2238], ["Ga", 0.0, 0.0, 0.2238], ["Ga", 0.1667, 0.3333, 0.2238], ["Ga", 0.3333, 0.6667, 0.2238], ["Ga", 0.3333, 0.1667, 0.2238], ["Ga", 0.5, 0.5, 0.2238], ["Ga", 0.6667, 0.8333, 0.2238], ["Ga", 0.5, 0.0, 0.2238], ["Ga", 0.6667, 0.3333, 0.2238], ["Ga", 0.8333, 0.6667, 0.2238], ["Ga", 0.8333, 0.1667, 0.2238], ["N", 0.1667, 0.6667, 0.2376], ["N", 0.3333, 1.0, 0.2376], ["N", 0.1667, 0.1667, 0.2376], ["N", 0.3333, 0.5, 0.2376], ["N", 0.5, 0.8333, 0.2376], ["N", 0.5, 0.3333, 0.2376], ["N", 0.6667, 0.6667, 0.2376], ["N", 0.8333, 1.0, 0.2376], ["N", 0.6667, 0.1667, 0.2376], ["N", 0.8333, 0.5, 0.2376], ["N", 0.0, 0.8333, 0.2376], ["N", 1.0, 0.3333, 0.2376], ["H", 0.3333, 1.0, 0.2596], ["H", 0.1667, 0.1667, 0.2596], ["H", 0.3333, 0.5, 0.2596], ["H", 0.5, 0.8333, 0.2596], ["H", 0.6667, 0.6667, 0.2596], ["H", 0.6667, 0.1667, 0.2596], ["H", 0.8333, 0.5, 0.2596], ["H", 0.0, 0.8333, 0.2596], ["H", 1.0, 0.3333, 0.2596], ["O", 0.1739, 0.8284, 0.6807], ["O", 0.9272, 0.5685, 0.7889], ["N", 0.4676, 0.4578, 0.8473], ["O", 0.0314, 0.3562, 0.9125], ["O", 0.3019, 0.2659, 0.75], ["O", 0.1146, 0.2837, 0.6986], ["Zr", 0.1858, 0.0151, 0.8337], ["Zr", 0.1903, 0.0083, 0.94], ["O", 0.3259, 0.9618, 0.7364], ["O", 0.5234, 0.5892, 0.711], ["O", 0.0401, 0.8655, 0.8561], ["O", 0.196, 0.8464, 0.9614], ["Al", 0.0035, 0.7195, 0.8771], ["Zr", 0.3781, 0.5169, 0.9362], ["N", 0.0266, 0.375, 0.805], ["Zr", 0.1389, 0.5145, 0.8792], ["O", 0.6311, 0.45, 0.6902], ["Al", 0.6505, 0.1357, 0.7147], ["N", 0.4284, 0.3935, 0.9071], ["O", 0.0129, 0.4767, 0.6863], ["O", 0.1829, 0.376, 0.9607], ["O", 0.3153, 0.6303, 0.6417], ["O", 0.8701, 0.6547, 0.646], ["Zr", 0.7104, 0.1185, 0.8347], ["O", 0.4649, 0.7835, 0.7475], ["O", 0.5064, 0.9836, 0.7935], ["O", 0.342, 0.202, 0.6429], ["O", 0.6487, 0.3373, 0.9608], ["O", 0.0263, 0.5223, 0.9616], ["O", 0.5863, 0.684, 0.9146], ["Zr", 0.4091, 0.0657, 0.7716], ["Zr", 0.9192, 0.1738, 0.8881], ["Zr", 0.3952, 0.8141, 0.8225], ["Al", 0.1777, 0.3109, 0.7341], ["N", 0.5543, 0.9392, 0.8557], ["Al", 0.5704, 0.6244, 0.8255], ["O", 0.6373, 0.7166, 0.8591], ["O", 0.6715, 0.5532, 0.8096], ["Al", 0.7093, 0.3126, 0.8837], ["O", 0.8873, 0.6079, 0.7046], ["O", 0.0263, 0.6003, 0.8543], ["Zr", 0.467, 0.648, 0.6658], ["O", 0.1479, 0.6719, 0.7347], ["Al", 0.4927, 0.3142, 0.9392], ["Zr", 0.8886, 0.2223, 0.7677], ["O", 0.8417, 0.0681, 0.6887], ["Zr", 0.9907, 0.8288, 0.6763], ["O", 0.5029, 0.474, 0.9617], ["Al", 0.7136, 0.6161, 0.7131], ["O", 0.8762, 0.9799, 0.9022], ["N", 0.8454, 0.2938, 0.8629], ["Zr", 0.6162, 0.5543, 0.8841], ["Al", 0.4924, 0.3481, 0.6619], ["O", 0.23, 0.7157, 0.797], ["Zr", 0.5483, 0.3346, 0.8295], ["N", 0.3037, 0.6043, 0.9067], ["Zr", 0.273, 0.7579, 0.93], ["Zr", 0.4381, 0.0254, 0.8811], ["O", 0.5556, 0.2003, 0.7369], ["Zr", 0.3141, 0.8339, 0.7067], ["O", 0.7759, 0.072, 0.7976], ["N", 0.0322, 0.1638, 0.7552], ["O", 0.7651, 0.2749, 0.6917], ["O", 0.3185, 0.9408, 0.8416], ["Al", 0.6849, 0.9929, 0.667], ["O", 0.5738, 0.057, 0.9612], ["O", 0.6881, 0.8775, 0.9571], ["Zr", 0.8133, 0.4616, 0.6691], ["Al", 0.7655, 0.5505, 0.7794], ["O", 0.8561, 0.2444, 0.9628], ["Al", 0.3199, 0.3334, 0.8709], ["O", 0.1416, 0.1721, 0.8133], ["O", 0.5563, 0.2142, 0.9112], ["O", 0.7092, 0.4544, 0.8649], ["O", 0.9516, 0.4108, 0.7458], ["O", 0.1043, 0.2739, 0.6434], ["Al", 0.0583, 0.2545, 0.8305], ["N", 0.6715, 0.518, 0.7472], ["O", 0.8489, 0.6857, 0.901], ["Zr", 0.1723, 0.1618, 0.6708], ["O", 0.4527, 0.2434, 0.7937], ["Al", 0.0246, 0.366, 0.9495], ["O", 0.3721, 0.2803, 0.6926], ["O", 0.3572, 0.6794, 0.9611], ["N", 0.6233, 0.8267, 0.6486], ["O", 0.3505, 0.6726, 0.6977], ["O", 0.5747, 0.1921, 0.856], ["Zr", 0.4924, 0.7572, 0.8821], ["Al", 0.6989, 0.2278, 0.9404], ["Zr", 0.8881, 0.9885, 0.724], ["O", 0.7806, 0.8555, 0.7566], ["O", 0.3172, 0.1747, 0.8595], ["N", 0.7369, 0.0752, 0.7409], ["O", 0.0701, 0.0115, 0.7034], ["Al", 0.4058, 0.6268, 0.7295], ["O", 0.8037, 0.3911, 0.9168], ["Al", 0.994, 0.5424, 0.7185], ["O", 0.7836, 0.1345, 0.6428], ["Zr", 0.5019, 0.3481, 0.7294], ["O", 0.2536, 0.4882, 0.7473], ["N", 0.9998, 0.9723, 0.9559], ["Zr", 0.6387, 0.8992, 0.7703], ["Zr", 0.126, 0.5589, 0.7719], ["O", 0.2071, 0.0124, 0.7869], ["O", 0.8132, 0.7941, 0.7012], ["O", 0.8991, 0.1104, 0.8461], ["Zr", 0.9536, 0.2819, 0.6713], ["O", 0.485, 0.4913, 0.6447], ["N", 0.4678, 0.8887, 0.9116], ["Zr", 0.825, 0.8382, 0.9317], ["O", 0.5473, 0.9912, 0.6902], ["O", 0.8374, 0.6754, 0.9593], ["Al", 0.1714, 0.1498, 0.7767], ["O", 0.5335, 0.7405, 0.8058], ["Zr", 0.907, 0.4465, 0.8259], ["Al", 0.6182, 0.9656, 0.9363], ["O", 0.3239, 0.6622, 0.8534], ["N", 0.0832, 0.6636, 0.907], ["O", 0.9144, 0.4054, 0.6385], ["N", 0.0432, 0.9789, 0.6458], ["N", 0.1487, 0.3293, 0.8656], ["O", 0.26, 0.948, 0.9057], ["N", 0.342, 0.1738, 0.9584], ["Zr", 0.9128, 0.5778, 0.9335], ["O", 0.717, 0.3038, 0.8103], ["O", 0.7372, 0.1171, 0.9156], ["O", 0.6342, 0.3438, 0.6428]]}, "structure_after_r2scan": {"lattice_angstrom": [[9.567, 5.524, 0.0], [-9.567, 5.524, 0.0], [0.0, 0.0, 46.42]], "sites_fractional": [["Ga", 0.9852, 0.4833, 0.6042], ["Ga", 0.1566, 0.827, 0.6002], ["Ga", 0.0, 0.9929, 0.6078], ["Ga", 0.1549, 0.3204, 0.6051], ["Ga", 0.325, 0.656, 0.604], ["Ga", 0.328, 0.1669, 0.6042], ["Ga", 0.4929, 0.4935, 0.6043], ["Ga", 0.662, 0.829, 0.6089], ["Ga", 0.4972, 0.9939, 0.5977], ["Ga", 0.6593, 0.3294, 0.6041], ["Ga", 0.8306, 0.6587, 0.6067], ["Ga", 0.8266, 0.1597, 0.6048], ["N", 0.1562, 0.6581, 0.5919], ["N", 0.3279, 0.9951, 0.5918], ["N", 0.1606, 0.1586, 0.59], ["N", 0.3241, 0.4885, 0.5904], ["N", 0.4936, 0.8256, 0.5903], ["N", 0.4945, 0.3296, 0.5894], ["N", 0.6638, 0.6631, 0.5928], ["N", 0.8303, 0.9919, 0.5924], ["N", 0.6608, 0.1635, 0.59], ["N", 0.8257, 0.4945, 0.59], ["N", 0.9916, 0.8247, 0.5901], ["N", 0.9935, 0.3234, 0.5895], ["Ga", 0.165, 0.6642, 0.5486], ["Ga", 0.3322, 0.0008, 0.5477], ["Ga", 0.165, 0.1658, 0.5488], ["Ga", 0.3319, 0.4969, 0.5488], ["Ga", 0.5004, 0.8307, 0.5481], ["Ga", 0.4997, 0.3338, 0.5483], ["Ga", 0.667, 0.6667, 0.5501], ["Ga", 0.8334, 0.9983, 0.5501], ["Ga", 0.6684, 0.1687, 0.5478], ["Ga", 0.8325, 0.5004, 0.5487], ["Ga", 0.9968, 0.8325, 0.5483], ["Ga", 0.9998, 0.3318, 0.5483], ["N", 0.0, 0.5, 0.5347], ["N", 0.1667, 0.8333, 0.5347], ["N", 0.0, 0.0, 0.5347], ["N", 0.1667, 0.3333, 0.5347], ["N", 0.3333, 0.6667, 0.5347], ["N", 0.3333, 0.1667, 0.5347], ["N", 0.5, 0.5, 0.5347], ["N", 0.6667, 0.8333, 0.5347], ["N", 0.5, 0.0, 0.5347], ["N", 0.6667, 0.3333, 0.5347], ["N", 0.8333, 0.6667, 0.5347], ["N", 0.8333, 0.1667, 0.5347], ["Ga", 0.0, 0.5, 0.4925], ["Ga", 0.1667, 0.8333, 0.4925], ["Ga", 0.0, 0.0, 0.4925], ["Ga", 0.1667, 0.3333, 0.4925], ["Ga", 0.3333, 0.6667, 0.4925], ["Ga", 0.3333, 0.1667, 0.4925], ["Ga", 0.5, 0.5, 0.4925], ["Ga", 0.6667, 0.8333, 0.4925], ["Ga", 0.5, 0.0, 0.4925], ["Ga", 0.6667, 0.3333, 0.4925], ["Ga", 0.8333, 0.6667, 0.4925], ["Ga", 0.8333, 0.1667, 0.4925], ["N", 0.1667, 0.6667, 0.4787], ["N", 0.3333, 1.0, 0.4787], ["N", 0.1667, 0.1667, 0.4787], ["N", 0.3333, 0.5, 0.4787], ["N", 0.5, 0.8333, 0.4787], ["N", 0.5, 0.3333, 0.4787], ["N", 0.6667, 0.6667, 0.4787], ["N", 0.8333, 1.0, 0.4787], ["N", 0.6667, 0.1667, 0.4787], ["N", 0.8333, 0.5, 0.4787], ["N", 0.0, 0.8333, 0.4787], ["N", 1.0, 0.3333, 0.4787], ["Ga", 0.1667, 0.6667, 0.4366], ["Ga", 0.3333, 1.0, 0.4366], ["Ga", 0.1667, 0.1667, 0.4366], ["Ga", 0.3333, 0.5, 0.4366], ["Ga", 0.5, 0.8333, 0.4366], ["Ga", 0.5, 0.3333, 0.4366], ["Ga", 0.6667, 0.6667, 0.4366], ["Ga", 0.8333, 1.0, 0.4366], ["Ga", 0.6667, 0.1667, 0.4366], ["Ga", 0.8333, 0.5, 0.4366], ["Ga", 0.0, 0.8333, 0.4366], ["Ga", 1.0, 0.3333, 0.4366], ["N", 0.0, 0.5, 0.4228], ["N", 0.1667, 0.8333, 0.4228], ["N", 0.0, 0.0, 0.4228], ["N", 0.1667, 0.3333, 0.4228], ["N", 0.3333, 0.6667, 0.4228], ["N", 0.3333, 0.1667, 0.4228], ["N", 0.5, 0.5, 0.4228], ["N", 0.6667, 0.8333, 0.4228], ["N", 0.5, 0.0, 0.4228], ["N", 0.6667, 0.3333, 0.4228], ["N", 0.8333, 0.6667, 0.4228], ["N", 0.8333, 0.1667, 0.4228], ["Ga", 0.0, 0.5, 0.3806], ["Ga", 0.1667, 0.8333, 0.3806], ["Ga", 0.0, 0.0, 0.3806], ["Ga", 0.1667, 0.3333, 0.3806], ["Ga", 0.3333, 0.6667, 0.3806], ["Ga", 0.3333, 0.1667, 0.3806], ["Ga", 0.5, 0.5, 0.3806], ["Ga", 0.6667, 0.8333, 0.3806], ["Ga", 0.5, 0.0, 0.3806], ["Ga", 0.6667, 0.3333, 0.3806], ["Ga", 0.8333, 0.6667, 0.3806], ["Ga", 0.8333, 0.1667, 0.3806], ["N", 0.1667, 0.6667, 0.3668], ["N", 0.3333, 1.0, 0.3668], ["N", 0.1667, 0.1667, 0.3668], ["N", 0.3333, 0.5, 0.3668], ["N", 0.5, 0.8333, 0.3668], ["N", 0.5, 0.3333, 0.3668], ["N", 0.6667, 0.6667, 0.3668], ["N", 0.8333, 1.0, 0.3668], ["N", 0.6667, 0.1667, 0.3668], ["N", 0.8333, 0.5, 0.3668], ["N", 0.0, 0.8333, 0.3668], ["N", 1.0, 0.3333, 0.3668], ["H", 0.3333, 1.0, 0.3449], ["H", 0.1667, 0.1667, 0.3449], ["H", 0.3333, 0.5, 0.3449], ["H", 0.5, 0.8333, 0.3449], ["H", 0.6667, 0.6667, 0.3449], ["H", 0.6667, 0.1667, 0.3449], ["H", 0.8333, 0.5, 0.3449], ["H", 0.0, 0.8333, 0.3449], ["H", 1.0, 0.3333, 0.3449], ["Ga", 0.0076, 0.5086, 0.0022], ["Ga", 0.1754, 0.8395, 0.0017], ["Ga", 0.0044, 0.0029, 0.9963], ["Ga", 0.1771, 0.3405, 0.0007], ["Ga", 0.3416, 0.6728, 0.001], ["Ga", 0.3395, 0.1743, 0.9989], ["Ga", 0.508, 0.5026, 0.0009], ["Ga", 0.6725, 0.8454, 0.9983], ["Ga", 0.5117, 0.0142, 0.9996], ["Ga", 0.6675, 0.339, 0.0006], ["Ga", 0.8392, 0.6747, 0.9996], ["Ga", 0.8391, 0.1793, 0.0007], ["N", 0.175, 0.673, 0.0147], ["N", 0.3424, 0.0079, 0.0138], ["N", 0.169, 0.1696, 0.0129], ["N", 0.3426, 0.5066, 0.0143], ["N", 0.5075, 0.8436, 0.0132], ["N", 0.5034, 0.337, 0.0153], ["N", 0.6724, 0.677, 0.0125], ["N", 0.8404, 0.0096, 0.0122], ["N", 0.6742, 0.1775, 0.0151], ["N", 0.8376, 0.5063, 0.0133], ["N", 0.0063, 0.8383, 0.0137], ["N", 0.0101, 0.3422, 0.0145], ["Ga", 0.168, 0.6678, 0.0565], ["Ga", 0.3353, 0.0018, 0.0557], ["Ga", 0.1665, 0.1662, 0.0551], ["Ga", 0.3344, 0.5004, 0.0561], ["Ga", 0.5017, 0.8354, 0.0555], ["Ga", 0.4998, 0.333, 0.0564], ["Ga", 0.6674, 0.6684, 0.0553], ["Ga", 0.835, 0.0013, 0.0549], ["Ga", 0.6674, 0.168, 0.0563], ["Ga", 0.8332, 0.5006, 0.0558], ["Ga", 0.0007, 0.8344, 0.0556], ["Ga", 0.0014, 0.334, 0.0562], ["N", 0.0, 0.5, 0.0697], ["N", 0.1667, 0.8333, 0.0697], ["N", 0.0, 0.0, 0.0697], ["N", 0.1667, 0.3333, 0.0697], ["N", 0.3333, 0.6667, 0.0697], ["N", 0.3333, 0.1667, 0.0697], ["N", 0.5, 0.5, 0.0697], ["N", 0.6667, 0.8333, 0.0697], ["N", 0.5, 0.0, 0.0697], ["N", 0.6667, 0.3333, 0.0697], ["N", 0.8333, 0.6667, 0.0697], ["N", 0.8333, 0.1667, 0.0697], ["Ga", 0.0, 0.5, 0.1119], ["Ga", 0.1667, 0.8333, 0.1119], ["Ga", 0.0, 0.0, 0.1119], ["Ga", 0.1667, 0.3333, 0.1119], ["Ga", 0.3333, 0.6667, 0.1119], ["Ga", 0.3333, 0.1667, 0.1119], ["Ga", 0.5, 0.5, 0.1119], ["Ga", 0.6667, 0.8333, 0.1119], ["Ga", 0.5, 0.0, 0.1119], ["Ga", 0.6667, 0.3333, 0.1119], ["Ga", 0.8333, 0.6667, 0.1119], ["Ga", 0.8333, 0.1667, 0.1119], ["N", 0.1667, 0.6667, 0.1257], ["N", 0.3333, 1.0, 0.1257], ["N", 0.1667, 0.1667, 0.1257], ["N", 0.3333, 0.5, 0.1257], ["N", 0.5, 0.8333, 0.1257], ["N", 0.5, 0.3333, 0.1257], ["N", 0.6667, 0.6667, 0.1257], ["N", 0.8333, 1.0, 0.1257], ["N", 0.6667, 0.1667, 0.1257], ["N", 0.8333, 0.5, 0.1257], ["N", 0.0, 0.8333, 0.1257], ["N", 1.0, 0.3333, 0.1257], ["Ga", 0.1667, 0.6667, 0.1678], ["Ga", 0.3333, 1.0, 0.1678], ["Ga", 0.1667, 0.1667, 0.1678], ["Ga", 0.3333, 0.5, 0.1678], ["Ga", 0.5, 0.8333, 0.1678], ["Ga", 0.5, 0.3333, 0.1678], ["Ga", 0.6667, 0.6667, 0.1678], ["Ga", 0.8333, 1.0, 0.1678], ["Ga", 0.6667, 0.1667, 0.1678], ["Ga", 0.8333, 0.5, 0.1678], ["Ga", 0.0, 0.8333, 0.1678], ["Ga", 1.0, 0.3333, 0.1678], ["N", 0.0, 0.5, 0.1816], ["N", 0.1667, 0.8333, 0.1816], ["N", 0.0, 0.0, 0.1816], ["N", 0.1667, 0.3333, 0.1816], ["N", 0.3333, 0.6667, 0.1816], ["N", 0.3333, 0.1667, 0.1816], ["N", 0.5, 0.5, 0.1816], ["N", 0.6667, 0.8333, 0.1816], ["N", 0.5, 0.0, 0.1816], ["N", 0.6667, 0.3333, 0.1816], ["N", 0.8333, 0.6667, 0.1816], ["N", 0.8333, 0.1667, 0.1816], ["Ga", 0.0, 0.5, 0.2238], ["Ga", 0.1667, 0.8333, 0.2238], ["Ga", 0.0, 0.0, 0.2238], ["Ga", 0.1667, 0.3333, 0.2238], ["Ga", 0.3333, 0.6667, 0.2238], ["Ga", 0.3333, 0.1667, 0.2238], ["Ga", 0.5, 0.5, 0.2238], ["Ga", 0.6667, 0.8333, 0.2238], ["Ga", 0.5, 0.0, 0.2238], ["Ga", 0.6667, 0.3333, 0.2238], ["Ga", 0.8333, 0.6667, 0.2238], ["Ga", 0.8333, 0.1667, 0.2238], ["N", 0.1667, 0.6667, 0.2376], ["N", 0.3333, 1.0, 0.2376], ["N", 0.1667, 0.1667, 0.2376], ["N", 0.3333, 0.5, 0.2376], ["N", 0.5, 0.8333, 0.2376], ["N", 0.5, 0.3333, 0.2376], ["N", 0.6667, 0.6667, 0.2376], ["N", 0.8333, 1.0, 0.2376], ["N", 0.6667, 0.1667, 0.2376], ["N", 0.8333, 0.5, 0.2376], ["N", 0.0, 0.8333, 0.2376], ["N", 1.0, 0.3333, 0.2376], ["H", 0.3333, 1.0, 0.2596], ["H", 0.1667, 0.1667, 0.2596], ["H", 0.3333, 0.5, 0.2596], ["H", 0.5, 0.8333, 0.2596], ["H", 0.6667, 0.6667, 0.2596], ["H", 0.6667, 0.1667, 0.2596], ["H", 0.8333, 0.5, 0.2596], ["H", 0.0, 0.8333, 0.2596], ["H", 1.0, 0.3333, 0.2596], ["O", 0.1665, 0.8165, 0.681], ["O", 0.9212, 0.5601, 0.7893], ["N", 0.4648, 0.4571, 0.8478], ["O", 0.0287, 0.3525, 0.9123], ["O", 0.2947, 0.2552, 0.75], ["O", 0.1095, 0.2755, 0.6986], ["Zr", 0.1823, 0.0105, 0.8338], ["Zr", 0.19, 0.0047, 0.9403], ["O", 0.3173, 0.9533, 0.7363], ["O", 0.5177, 0.58, 0.7114], ["O", 0.0375, 0.8622, 0.8565], ["O", 0.1979, 0.8442, 0.9617], ["Al", 0.0041, 0.7173, 0.8774], ["Zr", 0.3767, 0.5114, 0.9358], ["N", 0.0192, 0.3669, 0.8055], ["Zr", 0.1373, 0.5093, 0.8789], ["O", 0.6265, 0.4426, 0.6903], ["Al", 0.6435, 0.1264, 0.7149], ["N", 0.4277, 0.3892, 0.907], ["O", 0.0043, 0.4663, 0.687], ["O", 0.1804, 0.3724, 0.9607], ["O", 0.3133, 0.6257, 0.6418], ["O", 0.8667, 0.6482, 0.6459], ["Zr", 0.7066, 0.1126, 0.835], ["O", 0.4557, 0.7736, 0.7474], ["O", 0.4969, 0.973, 0.7929], ["O", 0.34, 0.1977, 0.6428], ["O", 0.6476, 0.3347, 0.9608], ["O", 0.0272, 0.5217, 0.9614], ["O", 0.5832, 0.6798, 0.9147], ["Zr", 0.4006, 0.0567, 0.7717], ["Zr", 0.9173, 0.1702, 0.8881], ["Zr", 0.3892, 0.8088, 0.8229], ["Al", 0.1708, 0.3008, 0.7343], ["N", 0.5488, 0.933, 0.856], ["Al", 0.5675, 0.6201, 0.8257], ["O", 0.6367, 0.7142, 0.859], ["O", 0.6644, 0.5447, 0.8098], ["Al", 0.7059, 0.3081, 0.8839], ["O", 0.8814, 0.5991, 0.7048], ["O", 0.0222, 0.5945, 0.8548], ["Zr", 0.4636, 0.6429, 0.6663], ["O", 0.1411, 0.6618, 0.7352], ["Al", 0.491, 0.3097, 0.939], ["Zr", 0.8809, 0.2129, 0.7681], ["O", 0.8374, 0.0596, 0.6882], ["Zr", 0.9857, 0.8201, 0.6767], ["O", 0.5018, 0.4711, 0.9618], ["Al", 0.7075, 0.608, 0.7136], ["O", 0.8744, 0.9766, 0.9026], ["N", 0.8414, 0.2888, 0.8631], ["Zr", 0.6144, 0.5517, 0.884], ["Al", 0.4887, 0.3433, 0.6621], ["O", 0.2235, 0.7048, 0.7975], ["Zr", 0.5385, 0.3252, 0.8304], ["N", 0.3011, 0.5989, 0.9069], ["Zr", 0.2711, 0.7496, 0.9307], ["Zr", 0.4346, 0.021, 0.8815], ["O", 0.5479, 0.19, 0.7369], ["Zr", 0.3049, 0.8213, 0.7077], ["O", 0.7667, 0.0618, 0.7976], ["N", 0.0245, 0.1536, 0.7551], ["O", 0.757, 0.2645, 0.6914], ["O", 0.314, 0.9354, 0.8417], ["Al", 0.6796, 0.9861, 0.6671], ["O", 0.5735, 0.0546, 0.9615], ["O", 0.6868, 0.8747, 0.9572], ["Zr", 0.8082, 0.4536, 0.6696], ["Al", 0.7582, 0.5395, 0.78], ["O", 0.8556, 0.244, 0.9628], ["Al", 0.3184, 0.3306, 0.8709], ["O", 0.1358, 0.1655, 0.8132], ["O", 0.5538, 0.2102, 0.9116], ["O", 0.703, 0.4478, 0.865], ["O", 0.9437, 0.4007, 0.7463], ["O", 0.0982, 0.2647, 0.6433], ["Al", 0.055, 0.2493, 0.8307], ["N", 0.6651, 0.5072, 0.7475], ["O", 0.8481, 0.6817, 0.9013], ["Zr", 0.1688, 0.1548, 0.6711], ["O", 0.4478, 0.235, 0.7939], ["Al", 0.0235, 0.3645, 0.9491], ["O", 0.3674, 0.2738, 0.6925], ["O", 0.3571, 0.6745, 0.9615], ["N", 0.6195, 0.8205, 0.6484], ["O", 0.3438, 0.6616, 0.6979], ["O", 0.5722, 0.186, 0.8566], ["Zr", 0.4898, 0.7526, 0.8821], ["Al", 0.6978, 0.2249, 0.9404], ["Zr", 0.88, 0.9804, 0.7242], ["O", 0.7712, 0.846, 0.7562], ["O", 0.3236, 0.1777, 0.8575], ["N", 0.7327, 0.0662, 0.7407], ["O", 0.0642, 0.0036, 0.7028], ["Al", 0.3984, 0.6161, 0.7299], ["O", 0.8021, 0.3878, 0.9168], ["Al", 0.9867, 0.5328, 0.7193], ["O", 0.7771, 0.1271, 0.6426], ["Zr", 0.4961, 0.3394, 0.7298], ["O", 0.2466, 0.4775, 0.7477], ["N", 0.9993, 0.9691, 0.956], ["Zr", 0.6297, 0.889, 0.7706], ["Zr", 0.1196, 0.5484, 0.7728], ["O", 0.1998, 0.0036, 0.7872], ["O", 0.8069, 0.7844, 0.7011], ["O", 0.8951, 0.106, 0.846], ["Zr", 0.9478, 0.2736, 0.6717], ["O", 0.4822, 0.4872, 0.6448], ["N", 0.4628, 0.8834, 0.9119], ["Zr", 0.823, 0.8353, 0.932], ["O", 0.5422, 0.9812, 0.6905], ["O", 0.8359, 0.6727, 0.9595], ["Al", 0.1638, 0.1403, 0.7768], ["O", 0.5279, 0.7342, 0.806], ["Zr", 0.9006, 0.44, 0.8266], ["Al", 0.6144, 0.9614, 0.9364], ["O", 0.3205, 0.6556, 0.8535], ["N", 0.0825, 0.6622, 0.9075], ["O", 0.91, 0.3982, 0.6386], ["N", 0.045, 0.9707, 0.6455], ["N", 0.1454, 0.3232, 0.8658], ["O", 0.2553, 0.9517, 0.9047], ["N", 0.3405, 0.1711, 0.9586], ["Zr", 0.9104, 0.5748, 0.9335], ["O", 0.711, 0.2966, 0.811], ["O", 0.7335, 0.1123, 0.9158], ["O", 0.6304, 0.3389, 0.6428]]}, "definitions": "The barrier for holes is the channel's valence edge less the insulator's, and that for electrons is the insulator's conduction edge less the channel's. By our own rule, the glass's valence edge passes over one filled level for every 20 anions, which in oxides usually puts it 0.2 to 0.7 eV under the highest, and with nitrogen can put it further. Its conduction edge passes over up to as many empty levels that are spread over fewer than ten atoms.", "run_times": ["r²SCAN and HSE06 on the channel's crystal (4 atoms): 11 s on 16 vCPUs (Intel Xeon).", "melt, quench and vibrations of the glass with PET-MAD, 6 runs (111 atoms): 1,572 to 2,628 s each on 4 vCPUs (AMD EPYC).", "r²SCAN relaxation of the glass in the DFT code, 6 runs (111 atoms): 192 to 548 s each on 16 vCPUs (Intel Xeon).", "levels of the glass in the DFT code, once with HSE06 and twice with dielectric-dependent PBE0, 6 runs (111 atoms): 330 to 561 s each on 16 vCPUs (Intel Xeon).", "melt and quench of the insulator on the channel with PET-MAD, 10 runs (295 atoms): 1,022 to 1,912 s each on 16 vCPUs (AMD EPYC).", "r²SCAN relaxation of the stack in the DFT code, 10 runs (385 atoms): 374 to 1,370 s each on 16 vCPUs (AMD EPYC, Intel Xeon)."]}